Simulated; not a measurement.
{"formula": "Sc11Cu4Al9", "space_group": "Cmmm", "property": "Bader charges", "method": {"name": "r²SCAN, with Bader's analysis of the density", "program": "our DFT code", "known_error": "In our tests on over 100 crystals, our DFT code's and VASP's mean charges of an element differed by 0.01 e in the median, and by about 0.3 e at most, in perchlorates, where our DFT code's match a calculation with all the electrons."}, "notes": ["Sites are numbered by element in the order of the structure's list, and are given only where an element's atoms differ by 0.05 e or more.", "A Bader charge is not an oxidation state: in a salt it's usually smaller, and in an alloy it also counts how the atoms share the space.", "Our own script averages the atoms' charges, and gives any maximum of the density on a bond between two like atoms of a non-metal or metalloid to those atoms.", "Electrons between the atoms, as in an electride, count as an atom's unless the density has a maximum there."], "values": {"mean_charges_e": {"Sc": 1.39, "Cu": -1.68, "Al": -0.95}, "charges_of_unlike_sites_e": {"Sc1": 1.3, "Sc2": 1.5, "Sc3": 1.31, "Sc4": 1.49, "Sc5": 1.35, "Al1": -0.3, "Al2": -1.06, "Al3": -1.0}, "mean_basin_volumes_Å3": {"Sc": 12.2, "Cu": 21.7, "Al": 24.3}}, "structure": {"cell": {"a": 13.31, "b": 20.036, "c": 3.295}, "sites": [["Sc", "2a", 0, 0, 0], ["Sc", "4g", 0.3048, 0, 0], ["Sc", "4i", 0, 0.1608, 0], ["Sc", "4i", 0, 0.3701, 0], ["Sc", "8p", 0.2371, 0.1744, 0], ["Cu", "8q", 0.153, 0.3989, 0.5], ["Al", "2c", 0.5, 0, 0.5], ["Al", "8q", 0.1038, 0.2649, 0.5], ["Al", "8q", 0.1463, 0.0709, 0.5]], "relaxed_in": "r²SCAN", "starting_structure": "a calculated one from the Alexandria database"}, "ground_state": {"method": "r²SCAN", "program": "our DFT code", "energy_above_hull_meV_per_atom": 2, "magnetic_order": "none"}, "run_times": {"this_property": ["Our DFT code, r²SCAN single point with Bader charges (24 atoms, 216 k-points): 27 s on 16 vCPUs (AMD EPYC)."]}}